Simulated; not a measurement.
{"formula": "La2Pd3Al2", "space_group": "Cmcm", "property": "orbital make-up of the electronic states", "method": {"name": "r²SCAN, with Löwdin's projections of the states", "program": "our DFT code", "known_error": "In our tests on 61 crystals, our DFT code and VASP agreed within 0.05 eV on a centre and 1 point on a share nine times in ten, but another choice of orbitals often changes a share by 10 to 60% of itself, and typically moves a centre by 0.1 eV, or by 0.3 for an early metal's d and 0.7 for a metal's p."}, "notes": ["Our DFT code projects the states on free atoms' orbitals, made orthogonal by Löwdin's method, and our own script averages over energy, so counts and shares are approximate.", "A shell's centre is the mean energy of the middle 80% of its filled states, over all its element's atoms, and its marks are the means around their 10% and 90% points. Its count includes its share of the bonds, so a formally empty shell has one too.", "Energies are from the Fermi level, and states are counted down to −12 eV, or −17 for La 5d and Al 3p. A shell may have gaps between its marks, so its centre is a mean and needn't be a level. Weight in a distant band can pull a mark far out, and the centre too.", "Densities of states are of both spins, and are converged to about 5%, except beside narrow peaks and in dips. Those at the Fermi level are averaged over about 0.1 eV, so beside a steep edge they take in its tail.", "The rest of the states lies in shells that aren't named, such as most elements' outer s, or in no orbital, as between the atoms. Most metals' empty p shells aren't projected on, so their neighbours' counts and shares take in part of that weight.", "The d shell of La is wide enough to take in part of the neighbours' states, so its weight in the filled states and at the Fermi level can be too high.", "The f shell of La is empty in the free atom, so its count is mixed in from other states, and its weight in the filled states and at the Fermi level depends much on the projection."], "structure": {"cell": {"a": 4.21, "b": 19.112, "c": 7.44}, "sites": [["La", "4c", 0, 0.0669, 0.25], ["La", "4c", 0, 0.859, 0.25], ["Pd", "4c", 0, 0.2304, 0.25], ["Pd", "8f", 0, 0.4313, 0.037], ["Al", "8f", 0, 0.2991, 0.5583]], "relaxed_in": "r²SCAN", "starting_structure": "a calculated one from the Alexandria database"}, "values": {"filled_shells": {"La 5d": {"electrons_per_atom": 2.0, "centre_eV": -2.49, "lower_mark_eV": -5.0, "upper_mark_eV": -0.3}, "La 4f": {"electrons_per_atom": 0.2, "centre_eV": -2.13, "lower_mark_eV": -4.0, "upper_mark_eV": -0.3}, "Pd 4d": {"electrons_per_atom": 9.3, "centre_eV": -3.47, "lower_mark_eV": -4.5, "upper_mark_eV": -2.4}, "Al 3p": {"electrons_per_atom": 2.1, "centre_eV": -2.73, "lower_mark_eV": -6.0, "upper_mark_eV": -0.4}}, "states_at_the_fermi_level_per_eV_per_atom": 0.52, "mean_states_per_eV_per_atom_in_ranges_from_the_fermi_level": {"−1.5 to 0 eV": 0.45, "−0.3 to 0 eV": 0.57, "0 to 0.3 eV": 0.46, "0 to 1.5 eV": 0.59}, "shares_at_the_fermi_level_percent": {"La 5d": 42, "Al 3p": 25, "Pd 4d": 11, "La 4f": 4, "the rest": 18}, "states_at_the_fermi_level_per_eV_per_atom_of_its_element": {"La 5d": 0.76, "La 4f": 0.074, "Pd 4d": 0.13, "Al 3p": 0.45}}, "ground_state": {"method": "r²SCAN", "program": "our DFT code", "energy_above_hull_meV_per_atom": 3, "magnetic_order": "none"}, "notes_on_the_results": {"notes": ["Within 1.5 eV of the Fermi level the density of states, per eV and atom and averaged over about 0.1 eV, is highest (0.83) at +1.25 eV. Within 1.5 eV of the Fermi level it is lowest (0.38) at −1.35 eV."]}, "run_times": {"this_property": ["Our DFT code, r²SCAN single point with density of states (14 atoms, 405 k-points, 2,304-point k-mesh for the density of states): 73 s on 16 vCPUs (AMD EPYC)."]}}